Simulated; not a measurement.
{"formula": "La2GeWO8", "space_group": "I-4", "property": "band gap under pressure", "method": {"name": "r²SCAN, from cells of slightly less and more volume with the shape and atoms relaxed, at 0 K", "program": "dft", "known_error": "In our tests of r²SCAN on nine mostly stiff crystals without moments, the gap's dE/d ln V was on average 1.0 eV from the measured one and its dE/dP 7 meV per GPa, though a soft crystal's error per GPa can be many times that."}, "notes": ["The slopes leave out spin–orbit coupling, which can change them.", "The remaining notes are on the crystal's structure and ground state.", "In a wide-gap oxide of Ti, V, Nb, Ta, Mo or W, the gap in r²SCAN is typically 0 to 15% below the measured edge of absorption, by our tests."], "caution": "Some of these results are doubtful; see the notes after them.", "values": {"gap_slope_with_pressure_meV_per_GPa": 17.5, "gap_slope_with_log_volume_eV": -2.29, "least_direct_gap_slope_with_log_volume_eV": -3.46, "hydrostatic_bulk_modulus_GPa": 131}, "structure": {"cell": {"a": 5.301, "c": 11.676}, "sites": [["La", "2a", 0, 0, 0], ["La", "2c", 0, 0.5, 0.25], ["Ge", "2b", 0, 0, 0.5], ["W", "2d", 0, 0.5, 0.75], ["O", "8g", 0.1419, 0.2506, 0.8301], ["O", "8g", 0.153, 0.7652, 0.4156]], "relaxed_in": "r²SCAN", "starting_structure": "a guess, made by putting other elements into another crystal's structure, and relaxing or resizing it with learned potentials"}, "ground_state": {"method": "r²SCAN", "program": "dft", "energy_above_hull_meV_per_atom": 0, "band_gap_eV": 3.54, "band_gap_with_spin_orbit_eV": 3.52, "magnetic_order": "none"}, "notes_on_the_results": {"notes": ["With 2% less and more volume (steps of 0.02 in ln V), and the shape and atoms relaxed, the pressure changes by +2.74 and −2.51 GPa, which is a bulk modulus of 131 GPa. Each 1% of volume changes a by 0.29% and c by 0.43%.", "The r²SCAN gap changes by +45 meV when squeezed and by −46 meV when stretched, so dE/d ln V is −2.29 eV and dE/dP is 17.5 meV per GPa.", "The least direct gap changes by +69 meV when squeezed and by −69 meV when stretched, so its dE/d ln V is −3.46 eV and its dE/dP is 26.4 meV per GPa.", "In this method a strain lowers the structure's energy, so it is mechanically unstable, and these results are for it with its symmetry kept."]}, "run_times": {"this_property": ["r²SCAN relaxation in a fixed cell, 5 runs (12 atoms, 245 k-points): from 7 s (1 step) to 16 s (4 steps) on 16 vCPUs (AMD EPYC), summing to 52 s.", "r²SCAN single point with band energies, 3 runs (12 atoms, 75 k-points, bands at 26 k-points): 8 to 14 s each on 4 vCPUs (AMD EPYC), summing to 31 s.", "Together these used 16 vCPU-minutes."]}}